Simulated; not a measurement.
{"formula": "Mg2AgAu4Zn", "space_group": "P4/mmm", "property": "electron–phonon coupling and superconductivity", "method": {"name": "Harmonic phonons and their coupling to the electrons by linear response in r²SCAN, without spin–orbit coupling, and then the isotropic Eliashberg equations, with an assumed μ* of 0.13, the conventional value (arXiv:cond-mat/9604124), which we take at the phonons' root mean square energy", "program": "dft", "known_error": "In our tests on 39 superconductors it gave 0.3 to 5.5 times the measured transition temperature, and typically 1.3 times, on 20 its λ was typically 1.5 times the value inferred from experiment, and a few metals that hardly superconduct, or don't, got transitions of up to 12 K."}, "notes": ["The mesh of phonons stands for a supercell 11 Å wide. The electrons' smearing of 0.4 eV, with which the phonons were calculated, can hide a weak charge-density wave. For the sums over the Fermi surface, the phonons and their coupling were interpolated onto a much denser mesh.", "The anisotropic transition temperature is from equations that let the gap vary over the Fermi surface, and follow the density of states away from the Fermi level.", "With an eighth of the points on the mesh for the Fermi surface, λ comes out within 1%. The full mesh's density of states is within 3% of the converged one. The phonons' own mesh wasn't refined. At q = (0, 0, 0.5), q = (0.5, 0, 0.5) and q = (0.5, 0.5, 0.5) in the reciprocal axes of the cell that is given, where a distortion would double the primitive cell, the phonons are merely interpolated, so an instability there could be missed.", "Spin–orbit coupling is left out, which may matter with Au.", "A transition temperature of zero means that none was found down to 0.1 K."], "structure": {"cell": {"a": 4.415, "c": 6.95}, "sites": [["Mg", "1a", 0, 0, 0], ["Mg", "1d", 0.5, 0.5, 0.5], ["Ag", "1b", 0, 0, 0.5], ["Au", "4i", 0, 0.5, 0.2355], ["Zn", "1c", 0.5, 0.5, 0]], "relaxed_in": "r²SCAN", "starting_structure": "a calculated one from the Open Quantum Materials Database"}, "values": {"electron_phonon_coupling_lambda": 0.38, "lambda_by_the_element_that_moves": {"Mg": 0.04, "Ag": 0.03, "Au": 0.27, "Zn": 0.03}, "three_lowest_branches_share_of_lambda_percent": 31, "most_strongly_coupled_share_of_the_zone_that_gives_half_of_lambda_percent": 46, "superconducting_temperature_K": 0.0, "superconducting_temperature_at_other_mu_star_K": {"0.10": 0.24, "0.16": 0}, "superconducting_temperature_anisotropic_K": 0.1, "sommerfeld_coefficient_with_phonon_enhancement_mJ_per_K2_per_mol_of_formula_units": 6.6, "states_of_both_spins_at_fermi_level_per_eV_per_atom": 0.25, "plasma_energy_eV": 8.1, "root_mean_square_fermi_speed_1e6_m_per_s": 1.3, "coupling_weighted_logarithmic_mean_phonon_energy_meV": 7.8, "coupling_weighted_root_mean_square_phonon_energy_meV": 12, "lambda_times_mean_square_phonon_energy_meV2": 54, "phonon_energy_below_which_half_of_lambda_lies_meV": 7.0, "highest_phonon_energy_meV": 33}, "ground_state": {"method": "r²SCAN", "program": "dft", "energy_above_hull_meV_per_atom": 4, "magnetic_order": "none"}, "notes_on_the_results": {"notes": ["The values aren't for the structure given, but for the one to which it relaxes again in r²SCAN, where its volume is 0.2% smaller and its cell's proportions change by 6%."]}, "run_times": {"this_property": ["r²SCAN single point, 2 runs (8 atoms): 7 s (64 k-points) and 18 s (640 k-points) on 4 vCPUs (Intel Xeon).", "r²SCAN relaxation (8 atoms, 294 k-points, 10 steps): 35 s on 4 vCPUs (Intel Xeon).", "r²SCAN DFPT electron–phonon coupling with its ground state, Boltzmann resistivity and Eliashberg equations (8 atoms, 216 k-points, 8-point q-mesh, 4,096-point fine k- and q-mesh): 24 min on 60 vCPUs (Intel Xeon).", "Together these used 24 vCPU-hours."]}}